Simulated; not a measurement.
{"series": "Capture at the levels of H_i in zinc-blende AlAs", "what_changes": "the charge", "about": "These values are gathered from the members' own records, and the series may have further members that aren't given here. A pair of members is compared in the methods that have both. The methods disagree on it if two put it in opposite orders, each by more than any stated margin, and it's otherwise too close to tell if one is within that margin. Signs are counted likewise. A percentage is null where the mean size is within the margin. Agreement between methods doesn't show that they're right.", "quantities": [{"quantity": "the level above the valence band, in eV", "methods_and_checks": ["DFT, in supercells of 120 to 224 sites, with the screened hybrid HSE06, r²SCAN with 1/ε∞ of exact exchange (DD-r²SCAN), the middle-range hybrid HISS and plain r²SCAN. Each has its own band edges and its own curves, along the line between the two charges' minima. A small v is a vacancy. HSE06's levels passed their lab check, missing 55 measured ones, mostly in Si, Ge and GaN, by 0.13 eV on average (10% of the gap), while HISS's and r²SCAN's failed it. HSE06's differences within a host missed by 0.14 eV, nearly their own mean size, its only three in oxides were about 0.4 eV too shallow, and no gate oxide or silicon nitride was checked."], "members": [{"member": "(+1/0)", "note": "0 is never the stable charge. Its own record has further notes.", "HSE06": 1.6, "DD-r²SCAN": 1.66, "HISS": 1.91, "r²SCAN": 1.31}, {"member": "(0/-1)", "note": "0 is never the stable charge.", "HSE06": 0.47, "DD-r²SCAN": 0.6, "HISS": 0.65, "r²SCAN": 0.3}], "agreement": {"margin": 0.03, "all methods": {"on_each_member's_sign": {"agree": 2, "disagree": 0}, "on_each_pair's_order": {"disagree": 0}}, "DD-r²SCAN against HSE06": {"on_each_member's_sign": {"agree": 2, "disagree": 0}, "on_each_pair's_order": {"disagree": 0}, "mean_difference": 0.095, "mean_absolute_difference_as_percent_of_the_mean_size": 9.2, "mean_absolute_difference_in_changes_between_members_as_percent_of_their_mean_size": 6.2}, "HISS against HSE06": {"on_each_member's_sign": {"agree": 2, "disagree": 0}, "on_each_pair's_order": {"disagree": 0}, "mean_difference": 0.245, "mean_absolute_difference_as_percent_of_the_mean_size": 23.7, "mean_absolute_difference_in_changes_between_members_as_percent_of_their_mean_size": 11.5}, "r²SCAN against HSE06": {"on_each_member's_sign": {"agree": 2, "disagree": 0}, "on_each_pair's_order": {"disagree": 0}, "mean_difference": -0.23, "mean_absolute_difference_as_percent_of_the_mean_size": 22.2, "mean_absolute_difference_in_changes_between_members_as_percent_of_their_mean_size": 10.6}}}, {"quantity": "the mean of the two charges' relaxation energies, in eV", "methods_and_checks": ["DFT, in supercells of 120 to 224 sites, with the screened hybrid HSE06, r²SCAN with 1/ε∞ of exact exchange (DD-r²SCAN), the middle-range hybrid HISS and plain r²SCAN. Each has its own band edges and its own curves, along the line between the two charges' minima. A small v is a vacancy. These missed their lab check: 20 in HSE06, mostly in GaN, were too large by 0.17 eV on average (53% of their mean), as an offset and not a factor, though changes within a host were good to 28%."], "members": [{"member": "(+1/0)", "note": "0 is never the stable charge. Its own record has further notes. In HSE06, HISS and r²SCAN the relaxation energy of H_i(0) is from a calculated point that the curves leave out, where the carrier has partly spread.", "HSE06": 1.06, "DD-r²SCAN": 1.12, "HISS": 1.2}, {"member": "(0/-1)", "note": "0 is never the stable charge. HSE06's, DD-r²SCAN's, HISS's and r²SCAN's rest on an extended curve.", "HSE06": 0.76, "DD-r²SCAN": 0.79, "HISS": 0.88, "r²SCAN": 0.74}]}, {"quantity": "the classical barrier to capturing an electron, in eV, where the level is in the gap and the curves give one under 2.5", "methods_and_checks": ["DFT, in supercells of 120 to 224 sites, with the screened hybrid HSE06, r²SCAN with 1/ε∞ of exact exchange (DD-r²SCAN), the middle-range hybrid HISS and plain r²SCAN. Each has its own band edges and its own curves, along the line between the two charges' minima. A small v is a vacancy. These missed their lab check: half of 16 in HSE06 were 0.12 to 2.3 eV where the measured activation energy is under 0.09, so a high one doesn't show that the real capture is slow."], "members": [{"member": "(+1/0)", "note": "0 is never the stable charge. Its own record has further notes. HSE06's, HISS's and r²SCAN's rest on an extended curve."}, {"member": "(0/-1)", "note": "0 is never the stable charge. HSE06's, DD-r²SCAN's, HISS's and r²SCAN's rest on an extended curve."}]}, {"quantity": "the classical barrier to capturing a hole, in eV, where the level is in the gap and the curves give one under 2.5", "methods_and_checks": ["DFT, in supercells of 120 to 224 sites, with the screened hybrid HSE06, r²SCAN with 1/ε∞ of exact exchange (DD-r²SCAN), the middle-range hybrid HISS and plain r²SCAN. Each has its own band edges and its own curves, along the line between the two charges' minima. A small v is a vacancy. These missed their lab check: half of 16 in HSE06 were 0.12 to 2.3 eV where the measured activation energy is under 0.09, so a high one doesn't show that the real capture is slow."], "members": [{"member": "(+1/0)", "note": "0 is never the stable charge. Its own record has further notes.", "HSE06": 0.0, "DD-r²SCAN": 0.0, "HISS": 0.0, "r²SCAN": 0.03}, {"member": "(0/-1)", "note": "0 is never the stable charge. HSE06's, DD-r²SCAN's, HISS's and r²SCAN's rest on an extended curve.", "HSE06": 0.01, "DD-r²SCAN": 0.0, "HISS": 0.0, "r²SCAN": 0.05}], "agreement": {"margin": 0.03, "all methods": {"on_each_member's_sign": {"agree": 0, "disagree": 0, "too_close_to_tell": 2}, "on_each_pair's_order": {"agree": 0, "disagree": 0}}, "DD-r²SCAN against HSE06": {"on_each_member's_sign": {"agree": 0, "disagree": 0, "too_close_to_tell": 2}, "on_each_pair's_order": {"agree": 0, "disagree": 0}, "mean_difference": -0.005, "mean_absolute_difference_as_percent_of_the_mean_size": null, "mean_absolute_difference_in_changes_between_members_as_percent_of_their_mean_size": null}, "HISS against HSE06": {"on_each_member's_sign": {"agree": 0, "disagree": 0, "too_close_to_tell": 2}, "on_each_pair's_order": {"agree": 0, "disagree": 0}, "mean_difference": -0.005, "mean_absolute_difference_as_percent_of_the_mean_size": null, "mean_absolute_difference_in_changes_between_members_as_percent_of_their_mean_size": null}, "r²SCAN against HSE06": {"on_each_member's_sign": {"agree": 0, "disagree": 0, "too_close_to_tell": 2}, "on_each_pair's_order": {"agree": 0, "disagree": 0}, "mean_difference": 0.035, "mean_absolute_difference_as_percent_of_the_mean_size": null, "mean_absolute_difference_in_changes_between_members_as_percent_of_their_mean_size": null}}}]}